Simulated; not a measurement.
{"formula": "MgFeSi2O6", "space_group": "C2/c", "property": "infrared spectrum", "method": {"name": "r²SCAN+U (U = 2.5 eV on Fe), from the harmonic vibrations at Γ and the Born charges, with those charges from Berry phases, and with the electronic permittivity in HSE06", "program": "dft", "known_error": "In our tests of r²SCAN on 200 measured infrared and Raman lines of 41 crystals, half of the frequencies were within 1.6% and nine in ten within 7%, soft ones worst, but no intensity was compared with a measurement; none of those tests was on a magnet."}, "notes": ["In our tests HSE06's electronic permittivity was 5% below the measured one in MnO, and 7 to 25% below PBEsol+U's in four oxides.", "By symmetry, the optical modes are 14Ag + 16Bg, seen in Raman spectra alone; and 13Au + 14Bu, seen in infrared spectra alone.", "Only a few kinds of bond are examined in naming a mode's motion, so it may also stretch others.", "The lines are at their harmonic, transverse frequencies. Stability away from Γ wasn't calculated. Intensities are areas, averaged over directions and for a mole of the formula as it's written. A relative one has the largest as 100, and is null where symmetry forbids the line. Brackets give the direction of the field that is absorbed. Only the main shares of the kinetic energy are given.", "The remaining notes are on the crystal's structure and ground state.", "In our tests on oxides, the gap in r²SCAN with a U missed measured ones by 0.5 eV on average, and was about as often too wide as too narrow.", "r²SCAN+U can choose the wrong magnetic order, or give one to a crystal that really has none."], "structure": {"cell": {"a": 10.073, "b": 8.881, "c": 5.358, "beta": 112.02}, "sites": [["Mg", "4e", 0, 0.2385, 0.25], ["Fe", "4e", 0, 0.5969, 0.25], ["Si", "8f", 0.2063, 0.0883, 0.6959], ["O", "8f", 0.1184, 0.2418, 0.6494], ["O", "8f", 0.121, 0.404, 0.1765], ["O", "8f", 0.1523, 0.0288, 0.3779]], "relaxed_in": "r²SCAN+U (U = 2.5 eV on Fe)", "starting_structure": "a calculated one from the Alexandria database"}, "values": {"infrared_active_lines": 27, "strongest_line_cm-1": 944, "its_intensity_km_per_mol": 1159, "total_intensity_km_per_mol": 7030, "highest_polar_longitudinal_frequency_cm-1": 1138, "lines": [{"frequency_cm-1": 110, "symmetry": "Ag", "relative_intensity": null, "raman_active": true, "kinetic_energy": "O 71%, Si 26%"}, {"frequency_cm-1": 123, "symmetry": "Bg", "relative_intensity": null, "raman_active": true, "kinetic_energy": "Fe 38%, O 33%, Si 26%"}, {"frequency_cm-1": 135, "symmetry": "Bg", "relative_intensity": null, "raman_active": true, "kinetic_energy": "O 66%, Fe 23%"}, {"frequency_cm-1": 145, "symmetry": "Bu (⊥ b)", "relative_intensity": 0, "raman_active": false, "kinetic_energy": "O 71%, Fe 18%"}, {"frequency_cm-1": 169, "symmetry": "Bg", "relative_intensity": null, "raman_active": true, "kinetic_energy": "O 37%, Mg 34%, Fe 28%"}, {"frequency_cm-1": 179, "symmetry": "Bu (⊥ b)", "relative_intensity": 4, "raman_active": false, "kinetic_energy": "Fe 50%, O 28%"}, {"frequency_cm-1": 180, "symmetry": "Ag", "relative_intensity": null, "raman_active": true, "kinetic_energy": "Fe 66%, O 22%"}, {"frequency_cm-1": 187, "symmetry": "Au (∥ b)", "relative_intensity": 9, "raman_active": false, "kinetic_energy": "O 55%, Fe 31%"}, {"frequency_cm-1": 189, "symmetry": "Ag", "relative_intensity": null, "raman_active": true, "kinetic_energy": "O 36%, Mg 35%, Si 26%"}, {"frequency_cm-1": 201, "symmetry": "Bg", "relative_intensity": null, "raman_active": true, "kinetic_energy": "O 37%, Fe 34%"}, {"frequency_cm-1": 233, "symmetry": "Bu (⊥ b)", "relative_intensity": 13, "raman_active": false, "kinetic_energy": "Fe 44%, O 39%"}, {"frequency_cm-1": 249, "symmetry": "Ag", "relative_intensity": null, "raman_active": true, "kinetic_energy": "O 57%, Si 26%, Fe 17%"}, {"frequency_cm-1": 253, "symmetry": "Bg", "relative_intensity": null, "raman_active": true, "kinetic_energy": "Fe 52%, Mg 26%"}, {"frequency_cm-1": 253, "symmetry": "Bu (⊥ b)", "relative_intensity": 1, "raman_active": false, "kinetic_energy": "O 81%"}, {"frequency_cm-1": 264, "symmetry": "Au (∥ b)", "relative_intensity": 0, "raman_active": false, "kinetic_energy": "Mg 46%, Fe 30%, O 22%"}, {"frequency_cm-1": 275, "symmetry": "Au (∥ b)", "relative_intensity": 20, "raman_active": false, "kinetic_energy": "O 54%, Mg 22%"}, {"frequency_cm-1": 289, "symmetry": "Ag", "relative_intensity": null, "raman_active": true, "kinetic_energy": "O 59%, Mg 25%"}, {"frequency_cm-1": 289, "symmetry": "Bu (⊥ b)", "relative_intensity": 19, "raman_active": false, "kinetic_energy": "Mg 56%, O 25%, Fe 18%"}, {"frequency_cm-1": 307, "symmetry": "Bg", "relative_intensity": null, "raman_active": true, "kinetic_energy": "O 69%, Mg 20%"}, {"frequency_cm-1": 314, "symmetry": "Ag", "relative_intensity": null, "raman_active": true, "kinetic_energy": "O 76%, Mg 19%"}, {"frequency_cm-1": 318, "symmetry": "Bg", "relative_intensity": null, "raman_active": true, "kinetic_energy": "O 62%, Mg 23%"}, {"frequency_cm-1": 319, "symmetry": "Bu (⊥ b)", "relative_intensity": 5, "raman_active": false, "kinetic_energy": "O 75%"}, {"frequency_cm-1": 333, "symmetry": "Au (∥ b)", "relative_intensity": 1, "raman_active": false, "kinetic_energy": "O 82%"}, {"frequency_cm-1": 343, "symmetry": "Bg", "relative_intensity": null, "raman_active": true, "kinetic_energy": "O 82%, Mg 16%"}, {"frequency_cm-1": 353, "symmetry": "Ag", "relative_intensity": null, "raman_active": true, "kinetic_energy": "O 88%"}, {"frequency_cm-1": 377, "symmetry": "Bu (⊥ b)", "relative_intensity": 15, "raman_active": false, "kinetic_energy": "O 42%, Mg 40%, Si 18%"}, {"frequency_cm-1": 383, "symmetry": "Au (∥ b)", "relative_intensity": 0, "raman_active": false, "kinetic_energy": "O 70%, Si 26%"}, {"frequency_cm-1": 400, "symmetry": "Ag", "relative_intensity": null, "raman_active": true, "kinetic_energy": "O 82%"}, {"frequency_cm-1": 408, "symmetry": "Au (∥ b)", "relative_intensity": 11, "raman_active": false, "kinetic_energy": "O 95%"}, {"frequency_cm-1": 418, "symmetry": "Bu (⊥ b)", "relative_intensity": 14, "raman_active": false, "kinetic_energy": "O 85%"}, {"frequency_cm-1": 445, "symmetry": "Bg", "relative_intensity": null, "raman_active": true, "kinetic_energy": "O 65%, Si 21%"}, {"frequency_cm-1": 462, "symmetry": "Bg", "relative_intensity": null, "raman_active": true, "kinetic_energy": "O 33%, Si 32%, Mg 30%"}, {"frequency_cm-1": 462, "symmetry": "Au (∥ b)", "relative_intensity": 6, "raman_active": false, "kinetic_energy": "O 70%, Si 26%"}, {"frequency_cm-1": 481, "symmetry": "Au (∥ b)", "relative_intensity": 26, "raman_active": false, "kinetic_energy": "O 72%, Si 26%"}, {"frequency_cm-1": 483, "symmetry": "Bu (⊥ b)", "relative_intensity": 78, "raman_active": false, "kinetic_energy": "O 61%, Si 32%"}, {"frequency_cm-1": 491, "symmetry": "Ag", "relative_intensity": null, "raman_active": true, "kinetic_energy": "O 74%, Si 25%"}, {"frequency_cm-1": 496, "symmetry": "Bg", "relative_intensity": null, "raman_active": true, "kinetic_energy": "O 97%"}, {"frequency_cm-1": 520, "symmetry": "Bu (⊥ b)", "relative_intensity": 7, "raman_active": false, "kinetic_energy": "O 47%, Mg 28%, Si 24%"}, {"frequency_cm-1": 521, "symmetry": "Au (∥ b)", "relative_intensity": 0, "raman_active": false, "kinetic_energy": "O 90%"}, {"frequency_cm-1": 549, "symmetry": "Ag", "relative_intensity": null, "raman_active": true, "kinetic_energy": "O 59%, Si 39%"}, {"frequency_cm-1": 556, "symmetry": "Bg", "relative_intensity": null, "raman_active": true, "kinetic_energy": "O 66%, Si 19%"}, {"frequency_cm-1": 616, "symmetry": "Bu (⊥ b)", "relative_intensity": 17, "raman_active": false, "kinetic_energy": "O 58%, Si 38%"}, {"frequency_cm-1": 657, "symmetry": "Ag", "relative_intensity": null, "raman_active": true, "kinetic_energy": "O 70%, Si 26%"}, {"frequency_cm-1": 726, "symmetry": "Bg", "relative_intensity": null, "raman_active": true, "kinetic_energy": "Si 82%, O 17%", "motion": "stretches Si–O"}, {"frequency_cm-1": 745, "symmetry": "Au (∥ b)", "relative_intensity": 0, "raman_active": false, "kinetic_energy": "Si 80%, O 19%", "motion": "stretches Si–O"}, {"frequency_cm-1": 871, "symmetry": "Bg", "relative_intensity": null, "raman_active": true, "kinetic_energy": "O 77%, Si 23%", "motion": "stretches Si–O"}, {"frequency_cm-1": 891, "symmetry": "Au (∥ b)", "relative_intensity": 37, "raman_active": false, "kinetic_energy": "O 78%, Si 22%", "motion": "stretches Si–O"}, {"frequency_cm-1": 933, "symmetry": "Bu (⊥ b)", "relative_intensity": 78, "raman_active": false, "kinetic_energy": "O 77%, Si 23%", "motion": "stretches Si–O"}, {"frequency_cm-1": 935, "symmetry": "Ag", "relative_intensity": null, "raman_active": true, "kinetic_energy": "O 78%, Si 22%", "motion": "stretches Si–O"}, {"frequency_cm-1": 944, "symmetry": "Bu (⊥ b)", "relative_intensity": 100, "raman_active": false, "kinetic_energy": "O 67%, Si 32%", "motion": "stretches Si–O"}, {"frequency_cm-1": 996, "symmetry": "Ag", "relative_intensity": null, "raman_active": true, "kinetic_energy": "O 61%, Si 39%", "motion": "stretches Si–O"}, {"frequency_cm-1": 999, "symmetry": "Au (∥ b)", "relative_intensity": 37, "raman_active": false, "kinetic_energy": "O 89%", "motion": "stretches Si–O"}, {"frequency_cm-1": 1005, "symmetry": "Bg", "relative_intensity": null, "raman_active": true, "kinetic_energy": "O 76%, Si 24%", "motion": "stretches Si–O"}, {"frequency_cm-1": 1026, "symmetry": "Bu (⊥ b)", "relative_intensity": 59, "raman_active": false, "kinetic_energy": "O 60%, Si 40%", "motion": "stretches Si–O"}, {"frequency_cm-1": 1027, "symmetry": "Bg", "relative_intensity": null, "raman_active": true, "kinetic_energy": "O 71%, Si 29%", "motion": "stretches Si–O"}, {"frequency_cm-1": 1028, "symmetry": "Ag", "relative_intensity": null, "raman_active": true, "kinetic_energy": "O 68%, Si 32%", "motion": "stretches Si–O"}, {"frequency_cm-1": 1058, "symmetry": "Au (∥ b)", "relative_intensity": 48, "raman_active": false, "kinetic_energy": "O 61%, Si 39%", "motion": "stretches Si–O"}]}, "ground_state": {"method": "r²SCAN+U", "program": "dft", "energy_above_hull_meV_per_atom": 32, "magnetic_order": "antiferromagnetic"}, "notes_on_the_results": {"notes": ["The Born charges, as means over directions and each element's atoms, are 2.08 for Mg, 2.29 for Fe, 3.26 for Si and −1.82 for O. A line's dipole needn't follow from the mean Born charges, since their principal values run from −2.87 to −1.13 for O.", "The remaining notes are on the crystal's structure and ground state.", "The crystal lies 32 meV per atom above another structure of this formula, one from the Materials Project in space group Pbca."]}, "run_times": {"this_property": ["r²SCAN+U finite-difference Γ-point phonons with their ground state (40 atoms, 45 k-points, spin-polarised): 25 min on 16 vCPUs (AMD EPYC).", "r²SCAN+U single point with Berry-phase polarisation, 31 runs (40 atoms, 72 k-points, spin-polarised): 26 s to 2.4 min each on 16 vCPUs, summing to 54 min.", "HSE06 single point (40 atoms, 12 k-points, spin-polarised): 9.8 min on 16 vCPUs (AMD EPYC).", "HSE06 DFPT permittivity and Born charges with their ground state (40 atoms, 12 k-points, further k-points of its own for the field's response, spin-polarised): 6.3 min on 32 vCPUs (AMD EPYC).", "Together these used 27 vCPU-hours."]}}